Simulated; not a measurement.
{"formula": "TlAg2SnBr8", "space_group": "P-1", "property": "relaxed structure and formation energy", "method": {"name": "r²SCAN+rVV10", "program": "our DFT code", "known_error": "On compounds with a large volume per atom in our tests, it missed measured formation enthalpies by 0.06 eV per atom and volumes by 1.7% on average. Its competing phases and elements may have used any of our builds. Put on one zero, their energies agreed within 0.13 meV per atom in nine of ten, but about one magnetic run in fifty ended in another state."}, "notes": ["The values with spin–orbit coupling rest on a further run, with no atom moved and the spins started along c. All the others leave it out. In our tests on six compounds, our DFT code and VASP differed by 0.01 eV per atom on average in the coupling's effect on the formation energy.", "The hull is built from a list of measured and predicted phases of these elements, in the same method. Most of those were relaxed by a learned potential and then loosely by DFT, which in a few left the potential's cell as it was.", "In our tests the cohesive energies of 22 transition metals missed by 0.4 eV per atom on average, and a compound carries its elements' errors in proportion.", "Without spin–orbit coupling, which lowers free atoms of Tl, Pb, Bi and Po, the cohesive energy is too high.", "A label such as Br1 counts that element's sites, in the structure's order.", "The formation energy is relative to hcp Tl, fcc Ag, grey Sn and solid Br₂.", "Our list of phases has no other structure of this formula, so none was compared.", "Its gap is called direct or indirect in the zone of the magnetic cell, which is twice as large as the crystal's primitive cell and folds its bands.", "r²SCAN+rVV10 can choose the wrong magnetic order, or give one to a crystal that really has none."], "caution": "Some of these results are doubtful; see the notes after them.", "structure": {"cell": {"a": 6.736, "b": 6.44, "c": 9.293, "alpha": 116.41, "beta": 91.36, "gamma": 99.04}, "sites": [["Tl", "1a", 0, 0, 0], ["Ag", "2i", 0.4897, 0.2493, 0.7778], ["Sn", "1b", 0, 0, 0.5], ["Br", "2i", 0.0651, 0.6704, 0.2159], ["Br", "2i", 0.1755, 0.8077, 0.648], ["Br", "2i", 0.3527, 0.2437, 0.5044], ["Br", "2i", 0.4951, 0.274, 0.068]], "relaxed_in": "r²SCAN+rVV10", "before_relaxation": {"source": "a calculated one from the Alexandria database", "space_group": "P-1", "cell": {"a": 6.799, "b": 7.118, "c": 9.552, "alpha": 111.6, "beta": 91.96, "gamma": 98.84}, "sites": [["Tl", "1a", 0, 0, 0], ["Ag", "2i", 0.4427, 0.2996, 0.7916], ["Sn", "1b", 0, 0, 0.5], ["Br", "2i", 0.1432, 0.772, 0.2485], ["Br", "2i", 0.2407, 0.8923, 0.6712], ["Br", "2i", 0.2817, 0.3194, 0.5343], ["Br", "2i", 0.471, 0.2853, 0.0687]]}}, "values": {"formation_energy_eV_per_atom": -0.596, "energy_above_hull_meV_per_atom": 57, "cohesive_energy_eV_per_atom": 2.6, "band_gap_eV": 0.19, "gap_is_direct": false, "least_direct_gap_eV": 0.29, "density_g_per_cm3": 5.52, "volume_Å3_per_atom": 29.55, "magnetic_order": "antiferromagnetic", "kind_of_order_is_decided_in_this_method": true, "net_moment_μB_per_formula_unit": 0.0, "formation_energy_with_spin_orbit_eV_per_atom": -0.577, "band_gap_with_spin_orbit_eV": 0.18, "dimensions_of_bonding": 3, "is_polar": false, "nearest_neighbours_Å": {"Sn–Br": 2.59, "Ag–Br": 2.63, "Tl–Br": 3.27}, "neighbours": {"Tl": "8 Br at 3.27 to 3.81 Å [2 more Br at 4.01 Å]", "Ag": "6 Br (5 at 2.63 to 2.99 and 1 at 3.45 Å) [1 more Br at 3.85 Å]", "Sn": "6 Br (2 at 2.59, 2 at 2.62 and 2 at 2.65 Å) [SnBr₆ octahedron]", "Br1": "1 Sn at 2.65 Å, 1 Ag at 2.96 Å (Sn–Br–Ag 104°) and 2 Tl at 3.57 and 3.81 Å", "Br2": "1 Sn at 2.59 Å, 1 Ag at 2.99 Å and 1 Tl at 3.27 Å", "Br3": "1 Sn at 2.62 Å and 2 Ag at 2.66 and 3.45 Å", "Br4": "2 Ag at 2.63 and 2.73 Å (94° apart) and 1 Tl at 3.42 Å"}, "shortest_distances_of_other_pairs_Å": {"Ag–Sn": 3.79, "Ag–Ag": 3.93}, "lowest_mixture_of_other_formulas": [{"formula": "Ag2SnBr6", "space_group": "R-3", "share_of_atoms": 0.542, "formation_energy_eV_per_atom": -0.624, "structure_is_from": "our own calculations"}, {"formula": "Tl2SnBr6", "space_group": "P2_1/c", "share_of_atoms": 0.208, "formation_energy_eV_per_atom": -0.897, "structure_is_from": "Alexandria"}, {"formula": "TlBr3", "space_group": "C2/m", "share_of_atoms": 0.148, "formation_energy_eV_per_atom": -0.577, "structure_is_by_analogy": true}, {"formula": "Ag5Br6", "space_group": "C2/m", "share_of_atoms": 0.102, "formation_energy_eV_per_atom": -0.418, "structure_is_from": "Alexandria"}], "energy_above_that_mixture_meV_per_atom": 57}, "notes_on_the_results": {"notes": ["DFT reaches this structure both by itself and after a learned potential has taken the relaxation's first steps. No distortion of lower symmetry was looked for, except any that an order of spins or orbitals brings, so the crystal may be unstable against one.", "The crystal's relaxation moved far from the starting structure.", "Through its 8 Br, Tl shares edges with 2 Tl, 4 Ag and 2 Sn, and corners with 2 Ag and 2 Sn. Through its 6 Br, Ag shares edges with 2 Tl, 2 Ag and 2 Sn, and a corner with 1 Tl. Through its 6 Br, Sn shares edges with 2 Tl and 4 Ag, and corners with 2 Tl.", "Spin–orbit coupling changes the gap by at most a third, and on average narrows the direct gaps by under a third of the least one, so the bands are taken not to be inverted by it.", "In r²SCAN+rVV10, a gap as narrow as this crystal's is often half the real one, or less."]}, "run_times": {"relaxation_and_ground_state": ["The learned potential PET-MAD, first guess at the structure, which DFT may not use (12 atoms): 14 s on 4 vCPUs (Intel Xeon).", "Our DFT code, r²SCAN+rVV10 single point, 20 runs: from 6 s (12 atoms, 24 k-points, spin-polarised) to 26 s (24 atoms, 36 k-points, spin-polarised, light settings) on 16 vCPUs, summing to 4.5 min.", "Our DFT code, r²SCAN+rVV10 relaxation, 8 runs (spin-polarised): from 8 s (12 atoms, 48 k-points, 2 steps) to 82 s (24 atoms, 160 k-points, 2 steps) on 16 vCPUs (Intel Xeon), summing to 6.4 min.", "Our DFT code, r²SCAN+rVV10 single point with band energies, 4 runs (24 atoms, spin-polarised): from 24 s (18 k-points, bands at 13 k-points) to 2.8 min (160 k-points, bands at 137 k-points) on 16 vCPUs (Intel Xeon), summing to 7.7 min.", "Our DFT code, r²SCAN+rVV10+SOC single point with band energies, 2 runs (24 atoms, 18 k-points): 36 s (with a search for the band edges over many further k-points) and 63 s (bands at 13 k-points) on 16 vCPUs.", "Together these used 5.4 vCPU-hours."]}}